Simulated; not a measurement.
{"formula": "Ag3PSe4", "space_group": "Pmn2_1", "property": "lattice thermal conductivity", "of": {"temperature_K": 300}, "method": {"name": "the phonons' Boltzmann equation with three-phonon, four-phonon and isotope scattering, and wave-like tunnelling between branches, on forces from r²SCAN", "program": "The DFT code, phono3py 4.13 and FourPhonon 1.3, with our own scripts for the force constants", "known_error": "In our tests near 300 K, some in PBEsol, crystals that were too anharmonic for this method or had imaginary modes came out at 0.3 to 4 times the measured value."}, "notes": ["The crystal is taken as perfectly ordered, and any mixing of its elements on one kind of site, as in a solid solution, would usually lower the conductivity, and greatly if their masses differ widely.", "An element's sites are numbered in the order in which the structure lists them.", "Wavevectors q are in the reciprocal axes of the conventional cell.", "The remaining notes are on the crystal's structure and ground state.", "r²SCAN puts Cu's and Ag's filled d levels too high, so such a compound's gap is typically 0.6 to 1.1 eV too narrow, and can close."], "caution": "Some of these results are doubtful; see the notes after them.", "values": {"conductivity_W_per_m_K": null}, "structure": {"cell": {"a": 7.959, "b": 7.343, "c": 6.674}, "sites": [["Ag", "2a", 0, 0.1622, 0], ["Ag", "4b", 0.2045, 0.2793, 0.3778], ["P", "2a", 0, 0.7984, 0.4077], ["Se", "2a", 0, 0.0645, 0.5694], ["Se", "2a", 0, 0.8105, 0.0744], ["Se", "4b", 0.2252, 0.6372, 0.5032]], "relaxed_in": "r²SCAN", "starting_structure": "a calculated one from the Materials Project"}, "ground_state": {"method": "r²SCAN", "program": "dft", "energy_above_hull_meV_per_atom": 2, "magnetic_order": "none"}, "notes_on_the_results": {"notes": ["The conductivity isn't settled, since at 300 K the calculated widths of its phonons are on average 17.3% of their frequencies, counting none as over 100%, and we trust this perturbation theory only up to 8%. Without four-phonon scattering, whose calculated rates are unsure once they are so high, the mean width would be 10.0%. The fitted force constants give no imaginary phonon.", "The solution itself came to 0.27 W/(m K), as a mean over directions. That and the figures below may be far off, and count as no values. In our tests, crystals that were too anharmonic mostly came out at 0.4 to 0.9 times their measured conductivities, but CuI at 4 times. The force constants were fitted to the forces in 86 randomly displaced supercells, with Born charges found by perturbation theory with r²SCAN.", "By direction, the solution came to 0.31 W/(m K) along a, 0.25 along b and 0.26 along c.", "The heat capacity is 1.61 MJ/(m³ K). In displacements as large as classical thermal motion's, the cubic forces are 23% of the harmonic ones. The strongest bonds set that figure, which says little of a loosely held atom. Over all the modes, most of which carry little heat, the phonons' widths are on average 17.3% of their frequencies, and would be 10.0% without four-phonon scattering. Four-phonon collisions make 36% of the scattering of those that carry the heat.", "Half of the heat is carried by phonons below 22 cm⁻¹, and nine tenths below 383, in a spectrum that reaches 419 and whose widest gap runs from 219 to 374. Half is carried by free paths of over 2.3 nm, in modes that hold 0.62% of the heat capacity. Half is carried by phonons that are faster than 1.1 km/s, and half by those that live longer than 2.0 ps. These medians follow whichever modes still carry the heat, so more scattering can raise them.", "By frequency, in steps of 50 cm⁻¹ from zero, the shares of the heat are 70, 6, 8, 5, 0, 0, 0 and 6%, with 5% above 400. By branch, counted from the lowest at each wavevector, the first 6 carry 24, 21, 5, 10, 4 and 2%, and the other 42 together 34%.", "These are the 8 modes with the largest shares of the heat on this mesh of 441 wavevectors, each with its number of equivalent wavevectors, its frequency, speed and lifetime, and their joint share: branch 4 at q = (0, 1/7, 0), ×2, 22 cm⁻¹, 3.1 km/s, 5.8 ps, 6.6%; branch 1 at q = (1/7, 0, 0), ×2, 8 cm⁻¹, 1.4 km/s, 26 ps, 5.2%; branch 2 at q = (0, 0, 1/9), ×2, 8 cm⁻¹, 1.5 km/s, 19 ps, 3.7%; branch 1 at q = (1/7, 0, 1/9), ×4, 11 cm⁻¹, 1.4 km/s, 9.3 ps, 3.0%; branch 2 at q = (0, 1/7, 0), ×2, 9 cm⁻¹, 1.4 km/s, 12 ps, 2.8%; branch 2 at q = (1/7, 1/7, 1/9), ×8, 16 cm⁻¹, 1.3 km/s, 4.2 ps, 2.4%; branch 2 at q = (1/7, 0, 1/9), ×4, 14 cm⁻¹, 1.6 km/s, 5.3 ps, 2.2%; branch 1 at q = (0, 1/7, 0), ×2, 8 cm⁻¹, 1.1 km/s, 15 ps, 2.1%. The modes nearest Γ also stand for the longer waves that the mesh misses, so their shares, and those of the lowest frequencies, depend on the mesh. The four-phonon rates are sampled at random, so the lifetime and share of a mode that is scattered mostly that way can be far off.", "It would be 24% higher without four-phonon scattering, the same with one isotope of each element, and the same by relaxation times, which treat every collision as resisting the flow. Tunnelling between modes gives 68% of it, or 0.18 W/(m K), which is left out of the shares of the heat above. Our own correction for the longest sound waves, which phono3py's mesh samples poorly, gives 5% of the conductivity. In grains of 100 nm, whose walls scatter every phonon, it is 0.26 W/(m K), or 96% as much. Of the heat in those grains, tunnelling aside, half is carried below 22 cm⁻¹ and nine tenths below 386, and the lowest three branches carry 48%. With the bulk crystal's tunnelling, the conductivity within such a grain is 0.30 W/(m K) along a, 0.25 along b and 0.25 along c. Tunnelling isn't calculated again for the mean values without four-phonon scattering, with one isotope of each element and in grains, but is held at 0.18 W/(m K).", "By the fitted force constants, the lowest optical mode at Γ is 18 cm⁻¹, with 52% of its kinetic energy on Se (43% on Se3) and 46% on Ag (34% on Ag1 and 12% on Ag2); and the lowest mode of the waves that double the cell, at q = (0, 1/2, 0), is 18 cm⁻¹, moving the atoms mostly along a, with 51% of its kinetic energy on Ag (42% on Ag1) and 45% on Se (42% on Se3). Under 40 cm⁻¹ the fit can be off by tens of cm⁻¹, and can hide a weak instability.", "At 300 K its phonons are strongly damped. Heat then also shifts their frequencies, which is left out, and can change the value by a third or more.", "A separate calculation of its harmonic spectrum, by frozen waves, found no imaginary mode at its own wavevectors.", "The remaining notes are on the crystal's structure and ground state.", "The crystal's relaxation moved far from the starting structure."]}, "run_times": {"this_property": ["Drawing of randomly displaced supercells: 2 s on 4 vCPUs (Intel Xeon).", "r²SCAN single point, 90 runs: from 13 s (64 atoms, 3 k-points) to 65 s (80 atoms, 12 k-points) on 16 vCPUs, summing to 43 min.", "r²SCAN DFPT permittivity and Born charges with their ground state (16 atoms, 72 k-points, 252-point k-mesh for the density and further k-points of its own for the field's response): 3.0 min on 16 vCPUs (AMD EPYC).", "phono3py and FourPhonon, phonon Boltzmann transport with three-phonon scattering and randomly sampled four-phonon processes, after a fit of force constants to given forces (16 atoms, 441 three-phonon q-points): 3.0 min on 16 vCPUs (Intel Xeon).", "Together these used 13 vCPU-hours."]}}